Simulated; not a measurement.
{"formula": "Sc4AsSe2", "space_group": "Cmcm", "property": "orbital make-up of the electronic states", "method": {"name": "r²SCAN, with Löwdin's projections of the states", "program": "our DFT code", "known_error": "In our tests on 61 crystals, our DFT code and VASP agreed within 0.05 eV on a centre and 1 point on a share nine times in ten, but another choice of orbitals often changes a share by 10 to 60% of itself, and typically moves a centre by 0.1 eV, or by 0.3 for an early metal's d and 0.7 for a metal's p."}, "notes": ["Our DFT code projects the states on free atoms' orbitals, made orthogonal by Löwdin's method, and our own script averages over energy, so counts and shares are approximate.", "A shell's centre is the mean energy of the middle 80% of its filled states, over all its element's atoms, and its marks are the means around their 10% and 90% points. Its count includes its share of the bonds, so a formally empty shell has one too.", "Energies are from the Fermi level, and states are counted down to −17 eV. A shell may have gaps between its marks, so its centre is a mean and needn't be a level. Weight in a distant band can pull a mark far out, and the centre too.", "Densities of states are of both spins, and are converged to about 5%, except beside narrow peaks and in dips. Those at the Fermi level are averaged over about 0.1 eV, so beside a steep edge they take in its tail.", "The rest of the states lies in shells that aren't named, such as most elements' outer s, or in no orbital, as between the atoms. Most metals' empty p shells aren't projected on, so their neighbours' counts and shares take in part of that weight.", "The d shell of Sc is wide enough to take in part of the neighbours' states, so its weight in the filled states and at the Fermi level can be too high.", "These states are calculated without spin–orbit coupling, which would split Se 4p."], "values": {"filled_shells": {"Sc 3d": {"electrons_per_atom": 2.0, "centre_eV": -2.32, "lower_mark_eV": -7.5, "upper_mark_eV": -0.2}, "As 4s": {"electrons_per_atom": 1.6, "centre_eV": -11.53, "lower_mark_eV": -11.8, "upper_mark_eV": -10.7}, "As 4p": {"electrons_per_atom": 4.1, "centre_eV": -3.46, "lower_mark_eV": -4.9, "upper_mark_eV": -2.7}, "Se 4p": {"electrons_per_atom": 4.7, "centre_eV": -5.23, "lower_mark_eV": -6.4, "upper_mark_eV": -4.0}}, "states_at_the_fermi_level_per_eV_per_atom": 0.67, "mean_states_per_eV_per_atom_in_ranges_from_the_fermi_level": {"−1.5 to 0 eV": 0.48, "−0.3 to 0 eV": 0.76, "0 to 0.3 eV": 0.52, "0 to 1.5 eV": 0.79}, "shares_at_the_fermi_level_percent": {"Sc 3d": 85, "Se 4p": 3, "As 4p": 1, "the rest": 11}, "states_at_the_fermi_level_per_eV_per_atom_of_its_element": {"Sc 3d": 0.99, "As 4s": 0.007, "As 4p": 0.033, "Se 4p": 0.067}}, "structure": {"cell": {"a": 3.766, "b": 12.347, "c": 12.634}, "sites": [["Sc", "4a", 0, 0, 0], ["Sc", "4c", 0, 0.4461, 0.25], ["Sc", "8f", 0, 0.2798, 0.6282], ["As", "4c", 0, 0.1022, 0.25], ["Se", "8f", 0, 0.361, 0.0628]], "relaxed_in": "r²SCAN", "starting_structure": "a calculated one from the Alexandria database"}, "ground_state": {"method": "r²SCAN", "program": "our DFT code", "energy_above_hull_meV_per_atom": 86, "magnetic_order": "none"}, "notes_on_the_results": {"notes": ["Within 1.5 eV of the Fermi level the density of states, per eV and atom and averaged over about 0.1 eV, is highest (1.18) at the upper end of that range. Unaveraged, it is under 0.002, as in a gap or a very light band, from about −1.97 to −1.37 eV."]}, "run_times": {"this_property": ["Our DFT code, r²SCAN single point with density of states (14 atoms, 300 k-points, 1,944-point k-mesh for the density of states): 72 s on 16 vCPUs (AMD EPYC)."]}}